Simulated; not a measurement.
{"formula": "Ba2Pd3Sn", "space_group": "R-3m", "property": "band gap", "method": {"name": "HSE06, without phonons or spin–orbit coupling", "program": "dft", "known_error": "In our tests HSE06 closed several narrow gaps, of up to 0.3 eV, and an optical one of 0.75 eV. A zero can also be false where the real crystal has a lower symmetry."}, "structure": {"cell": {"a": 6.127, "c": 13.196}, "sites": [["Ba", "6c", 0, 0, 0.3714], ["Pd", "9d", 0.5, 0, 0.5], ["Sn", "3a", 0, 0, 0]], "relaxed_in": "r²SCAN", "starting_structure": "a calculated one from the Alexandria database"}, "values": {"band_gap_eV": 0.0, "band_gap_with_spin_orbit_eV": null}, "ground_state": {"method": "r²SCAN", "program": "dft", "energy_above_hull_meV_per_atom": 99, "band_gap_eV": 0.0, "band_gap_with_spin_orbit_eV": 0.0, "magnetic_order": "none"}, "notes_on_the_results": {"notes": ["HSE06 with spin–orbit coupling wasn't run, since so plain a metal would have no gap with it either."]}, "run_times": {"this_property": ["HSE06 single point with band energies (6 atoms, 98 k-points, bands at 10 k-points): 20 s on 16 vCPUs (AMD EPYC)."]}}